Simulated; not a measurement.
{"formula": "ZrNiSn", "space_group": "F-43m", "property": "point defect", "of": {"defect": "Ge on Sn's site"}, "method": {"name": "HSE06 supercell at one k-point, with the atoms held where r²SCAN left them after a search in PBEsol, and corrected for its size", "program": "VASP 6.6.1, with our DFT code for the band gap and the permittivities, and pydefect 0.10.1 for the correction"}, "notes": ["VASP then ran HSE06 on one of the defect's structures and on the perfect cell, with the atoms held. Those are the states that were stable in r²SCAN or might become so, and the hybrid hasn't tested any other charge. The valence-band top is the perfect cell's highest level, moved by r²SCAN's step from its k-point to the true top, and the gap of 0.6 eV is HSE06's by our DFT code. These values leave out spin–orbit coupling, which hardly changes the ground state's gap.", "An electron that might trap itself beside it wasn't sought. Only the nearest neighbours are listed, so longer bonds may be left out.", "The remaining notes are on the crystal's structure and ground state.", "In an intermetallic compound, boride, carbide or silicide of a transition metal, the gap in r²SCAN can be too wide as well as too narrow."], "caution": "The crystal's structure or ground state is in some doubt; see the notes after the results.", "structure": {"cell": {"a": 6.114}, "sites": [["Zr", "4a", 0, 0, 0], ["Ni", "4c", 0.25, 0.25, 0.25], ["Sn", "4b", 0.5, 0.5, 0.5]], "relaxed_in": "r²SCAN", "starting_structure": "a calculated one from the Materials Project"}, "values": {"host_band_gap_eV": 0.58, "stable_charges": [0], "transition_levels": []}, "ground_state": {"method": "r²SCAN", "program": "our DFT code", "energy_above_hull_meV_per_atom": 0, "magnetic_order": "none"}, "notes_on_the_results": {"notes": ["Charges from +2 to −2 were calculated, in a supercell of 48 atoms whose images lie 10.6 Å apart. There, at one mean-value k-point, away from Γ, VASP relaxed 15 defect structures with PBEsol, and then, with r²SCAN, the best at each charge that the defect held. A relaxation stops, often at its first step in the second functional, once it is predicted to gain under 4 meV more in the first or 8 meV in the second, and that gain is counted. One that runs out of steps may have up to 50 meV left. The size correction (after Kumagai and Oba) uses a static permittivity of 25.", "The defect is neutral at every Fermi level, with no level found in the gap. No positive state was found to be stable in the gap. No negative state was found to be stable in the gap.", "Counting from the valence-band top, the study from r²SCAN's energies, in the same gap, has no level in the gap.", "At a charge of 0, it has 4 Ni at 2.59 Å and 6 Zr at 3.01 Å, where Sn had 4 Ni at 2.65 Å and 6 Zr at 3.06 Å.", "The remaining notes are on the crystal's structure and ground state.", "Learned potentials relaxed some other structures of this formula and put them higher, and DFT didn't calculate them, so one may still be lower."], "on_the_method": {"known_error": "This sort of defect wasn't checked systematically, but donors' levels deeper than 0.1 eV were 0.3 eV from measured ones on average, and anion vacancies' 0.5 eV."}}, "run_times": {"this_property": ["Our DFT code, r²SCAN single point (3 atoms, 6×6×6 k-mesh): 6 s on 4 vCPUs (Intel Xeon Platinum 8259CL).", "Our DFT code, HSE06 single point with band energies (3 atoms, 7×7×7 k-mesh, bands at 2 k-points): 11 s on 16 vCPUs (AMD EPYC).", "Our DFT code, r²SCAN single point with band energies (3 atoms, 7×7×7 k-mesh, bands at 4 k-points): 3 s on 4 vCPUs (AMD EPYC 9R45).", "Our DFT code, r²SCAN DFPT Γ-point phonons, permittivity and Born charges with their ground state (3 atoms, 7×7×7 k-mesh, further k-points of its own for the field's response): 17 s on 4 vCPUs (Intel Xeon Platinum 8488C).", "pydefect, finite-size charge corrections, 12 runs: 2 to 3 s each on 4 vCPUs (Intel Xeon), summing to 25 s.", "Its runs, timed or not, include those on the perfect crystal, and the semilocal search for the defect's structures."]}}